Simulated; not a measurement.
{"material": "amorphous SiO₂/largely crystalline HfO₂ with an oxide layer of 75% Sn and 25% C", "family": "dipole layers between amorphous silica and largely crystalline hafnia", "design": {"dopant": "C", "codopant": "Sn", "share": 75}, "added_cations_1e14_per_cm2": {"C": 1.81, "Sn": 5.44}, "method": "Learned potentials made this structure. NEP89 quenched the two films, and PET-MAD relaxed them, and then, with every mass set to 25 u, melted the middle of the stack at 5000 K, held it at 3200 K for 4.5 ps, cooled it to 1400 K in 9 ps and then to 100 K, and relaxed it. r²SCAN at 500 eV (PAW, Γ point, dipole correction) then relaxed it for up to 12 steps, towards 0.12 eV/Å. Atoms tagged 0 stayed where the potentials put them, and those tagged 2 moved as one body. The undoped stacks' and crystalline oxides' values were calculated beforehand in the DFT code, with the same PAW files. A threshold shift is the vacuum step of a blank, which is the same stack with a layer of HfO₂, less this stack's. In trials with C alone, no chain of bonds joined the silica to the hafnia in 12 of 16 cells. The shift of such a cell is that of two separate faces with the oxide between them, and not of a bonded gate stack. About half of the carbon was free CO₂.", "check_against_measurements": "This method missed its check: for six elements, differences between mean shifts were 0.32 V off, where 0.25 was allowed and predicting no change gives 0.44. That supports a large change's direction, and not its size. The other quantities are unchecked. No measured shift was compared for C. No measured shift was compared for Sn.", "limits": "There is no silicon channel, gate metal or fixed charge, and the layer was put at the interface by hand. The potentials have no explicit long-range electrostatics. PET-MAD's energies favour large dipoles more than r²SCAN's do, so it probably exaggerates differences between layers. The slab's free faces can set its gap. The melt's height is fixed by an assumed volume for each oxide, which the added thickness mostly repeats.", "note": "This is one small glass. Its step scatters from glass to glass by 0.6 to 1.2 V, depending on the layer, so only the mean of many is a prediction. A state's shares are as the DFT code divides it among the atoms, and another division would give other shares.", "zero_of_the_shifts": "The blank only adds HfO₂ to HfO₂, which should shift nothing, yet its vacuum step lies 0.26 ± 0.05 V from that of the stack with no layer, for an unknown cause. So the zero of these shifts is unsure by about that much, and those from the blank were mostly more negative than the measured ones. This layer's mean shift is negative from the blank and positive from the stack with no layer, so the calculation doesn't show which way it moves a threshold.", "threshold_shift_of_all_cells_V": {"mean": -0.036, "standard_error": 0.083, "cells": 109, "mean_from_the_stack_with_no_layer": 0.243}, "r2SCAN": {"vacuum_step_hafnia_less_silica_eV": -0.225, "slab_gap_eV": 2.482, "highest_filled_state_shares": {"Si": 0.0, "O": 0.96, "Hf": 0.04, "Sn": 0.0, "C": 0.0}, "lowest_empty_state_shares": {"Si": 0.03, "O": 0.56, "Hf": 0.04, "Sn": 0.34, "C": 0.03}, "threshold_shift_V": -1.917, "largest_force_left_eV_per_angstrom": 0.087, "dopants": {"C": {"effective_coordination_number": 2.89, "oxygen_bond_angstrom": 1.282, "share_of_its_oxygens_on_Si": 0.17, "share_of_its_oxygens_on_Hf": 0.67}, "Sn": {"effective_coordination_number": 5.31, "oxygen_bond_angstrom": 2.042, "share_of_its_oxygens_on_Si": 0.24, "share_of_its_oxygens_on_Hf": 0.8}}, "Si_O_Si_bridges": 42, "oxygens_on_one_Si": 12, "O_O_bonds": 0}, "structure_from_the_learned_potentials": {"cell_angstrom": [10.5, 10.5, 30.0], "elements": "Si Si O O O Si O Si Si O O Si O O Si O O O O O O Si O O Si Si Si Si O O O Si O O O O Si O Si O O O O O Si O O O Si O O Si O Si O O Si O O O Si O Si O O O O O Si O Si O Hf O Hf O O O O O O O O O Hf Hf Hf Hf O O O O O O O Hf Hf Hf O O O O O Hf Hf O O O O Hf O Hf O O O Hf O Hf Hf O Hf O O Hf O O O O Hf Hf Hf O Hf O O O O O Hf O Hf O O O Sn O O O O O O Sn O O O O O Sn O Sn O Sn O Sn O C C O", "tags": "110100111011100001001011010000100110001000000011011111000101111100111011111111111121212121222112112221222221222212122122121212212121112121111222111111111111111111111111", "positions_angstrom": [[8.612, 5.396, 12.999], [5.651, 7.469, 9.636], [6.332, 1.3, 5.364], [4.955, 5.898, 17.2], [5.314, 8.679, 8.572], [4.929, 1.329, 6.218], [2.78, 2.268, 10.661], [7.652, 3.834, 10.674], [2.612, 9.115, 15.124], [9.841, 3.925, 7.092], [2.191, 4.894, 10.12], [2.481, 7.094, 12.908], [1.307, 7.28, 11.745], [1.359, 10.039, 5.611], [8.41, 9.022, 7.559], [3.289, 8.158, 5.791], [5.456, 6.79, 6.588], [7.126, 5.82, 13.323], [3.045, 9.826, 7.804], [9.927, 9.384, 7.13], [4.415, 6.529, 10.116], [8.284, 3.799, 7.553], [0.675, 3.368, 11.794], [8.719, 4.746, 11.527], [10.483, 0.13, 6.256], [0.731, 0.026, 12.129], [7.74, 1.018, 6.139], [6.879, 6.454, 7.282], [4.402, 2.863, 6.298], [0.426, 1.409, 7.126], [8.863, 1.459, 13.234], [3.821, 6.833, 6.57], [3.861, 0.31, 5.528], [3.359, 8.146, 16.13], [9.155, 7.856, 11.085], [8.003, 7.577, 6.954], [0.567, 2.962, 7.518], [3.082, 6.84, 8.049], [1.535, 3.359, 10.427], [7.867, 2.301, 7.125], [8.279, 9.181, 9.151], [9.19, 0.723, 5.385], [6.716, 6.516, 8.902], [3.444, 5.372, 5.944], [4.472, 10.071, 8.577], [1.948, 3.514, 6.943], [6.174, 4.288, 11.138], [4.306, 0.107, 10.101], [2.856, 9.693, 6.174], [0.925, 0.884, 13.491], [4.251, 0.919, 12.628], [3.314, 5.7, 9.23], [6.482, 8.075, 10.886], [8.615, 1.033, 11.68], [8.104, 3.951, 9.145], [0.556, 2.949, 9.136], [3.469, 4.04, 6.894], [2.127, 10.322, 11.393], [7.447, 10.14, 6.921], [7.761, 10.182, 11.514], [4.715, 0.632, 14.175], [6.983, 8.061, 18.753], [10.307, 7.705, 12.181], [10.488, 9.208, 12.843], [3.98, 4.497, 8.399], [5.157, 0.792, 7.752], [9.719, 6.629, 13.251], [7.881, 2.247, 10.966], [3.396, 0.855, 11.216], [7.414, 4.981, 6.857], [7.916, 8.825, 10.667], [10.128, 0.662, 11.12], [7.326, 6.766, 20.342], [5.644, 5.529, 20.447], [7.445, 2.005, 20.393], [1.234, 3.629, 14.753], [9.758, 8.227, 18.637], [9.377, 2.51, 20.978], [4.874, 10.446, 17.786], [4.197, 8.056, 18.948], [4.417, 2.633, 18.545], [1.867, 5.981, 13.918], [2.284, 9.562, 24.627], [0.189, 5.384, 19.758], [2.282, 2.878, 23.101], [3.971, 1.435, 16.988], [5.782, 8.127, 23.107], [0.61, 9.574, 17.891], [4.032, 6.724, 22.621], [5.761, 2.866, 20.991], [9.284, 9.558, 24.632], [7.532, 9.246, 22.814], [2.282, 1.502, 24.574], [9.11, 7.67, 21.015], [2.033, 5.659, 16.362], [4.035, 0.213, 24.199], [0.225, 5.598, 15.273], [0.692, 1.804, 20.432], [2.283, 6.752, 24.577], [0.533, 9.245, 22.811], [0.536, 6.724, 22.62], [5.084, 1.769, 15.24], [0.532, 3.995, 22.809], [5.783, 2.879, 23.102], [7.534, 0.211, 24.2], [2.28, 4.31, 24.628], [7.531, 6.726, 22.621], [10.083, 1.76, 15.523], [4.032, 1.474, 22.618], [7.533, 5.462, 24.2], [0.535, 1.474, 22.616], [9.283, 2.878, 23.101], [8.236, 5.986, 18.673], [5.784, 4.307, 24.63], [5.774, 8.137, 20.97], [4.032, 5.462, 24.202], [7.534, 1.474, 22.617], [5.312, 5.235, 12.693], [0.534, 5.461, 24.199], [9.283, 6.749, 24.574], [8.33, 7.813, 17.241], [4.033, 3.996, 22.813], [2.416, 2.835, 20.855], [9.283, 8.128, 23.105], [2.229, 7.744, 21.004], [4.036, 9.248, 22.81], [9.283, 1.498, 24.57], [0.334, 2.749, 18.675], [2.284, 8.128, 23.104], [3.123, 6.835, 17.609], [0.534, 0.213, 24.197], [3.245, 5.48, 19.361], [4.06, 6.895, 20.564], [9.644, 6.971, 16.026], [5.782, 9.556, 24.636], [6.838, 6.407, 16.114], [9.284, 4.308, 24.628], [0.623, 0.027, 19.647], [4.151, 3.711, 20.072], [1.937, 0.886, 17.304], [0.391, 7.245, 20.17], [5.784, 1.496, 24.569], [7.534, 3.996, 22.811], [5.78, 6.747, 24.576], [9.415, 4.34, 18.637], [4.045, 3.905, 13.348], [8.115, 9.559, 14.209], [10.194, 4.302, 16.77], [9.333, 4.376, 14.066], [2.548, 8.55, 13.62], [3.431, 0.02, 15.018], [3.133, 4.512, 14.977], [2.935, 3.177, 16.462], [3.968, 6.679, 12.542], [5.045, 5.548, 15.032], [1.081, 9.395, 15.653], [6.925, 0.245, 19.877], [0.973, 2.635, 16.741], [1.602, 7.9, 18.382], [5.662, 9.426, 19.214], [6.832, 9.047, 15.968], [9.876, 10.357, 14.931], [9.338, 9.743, 16.779], [10.445, 2.712, 13.554], [5.953, 9.999, 14.114], [6.975, 9.534, 14.838], [5.67, 5.987, 16.143], [7.908, 3.096, 18.826]]}, "structure_after_r2SCAN": {"cell_angstrom": [10.5, 10.5, 30.0], "elements": "Si Si O O O Si O Si Si O O Si O O Si O O O O O O Si O O Si Si Si Si O O O Si O O O O Si O Si O O O O O Si O O O Si O O Si O Si O O Si O O O Si O Si O O O O O Si O Si O Hf O Hf O O O O O O O O O Hf Hf Hf Hf O O O O O O O Hf Hf Hf O O O O O Hf Hf O O O O Hf O Hf O O O Hf O Hf Hf O Hf O O Hf O O O O Hf Hf Hf O Hf O O O O O Hf O Hf O O O Sn O O O O O O Sn O O O O O Sn O Sn O Sn O Sn O C C O", "tags": "110100111011100001001011010000100110001000000011011111000101111100111011111111111121212121222112112221222221222212122122121212212121112121111222111111111111111111111111", "positions_angstrom": [[8.594, 5.45, 12.976], [5.658, 7.473, 9.638], [6.332, 1.3, 5.364], [4.927, 6.066, 17.158], [5.314, 8.679, 8.572], [4.929, 1.329, 6.218], [2.808, 2.33, 10.613], [7.612, 3.842, 10.668], [2.641, 9.23, 15.105], [9.841, 3.925, 7.092], [2.167, 4.926, 10.093], [2.482, 7.219, 12.884], [1.32, 7.365, 11.704], [1.359, 10.039, 5.611], [8.41, 9.022, 7.559], [3.289, 8.158, 5.791], [5.456, 6.79, 6.588], [7.12, 5.93, 13.264], [3.045, 9.826, 7.804], [9.927, 9.384, 7.13], [4.427, 6.519, 10.11], [8.284, 3.799, 7.553], [0.705, 3.396, 11.795], [8.705, 4.707, 11.544], [10.483, 0.13, 6.256], [0.692, 0.092, 12.137], [7.74, 1.018, 6.139], [6.879, 6.454, 7.282], [4.402, 2.863, 6.298], [0.426, 1.409, 7.126], [8.816, 1.638, 13.183], [3.821, 6.833, 6.57], [3.861, 0.31, 5.528], [3.391, 8.257, 16.101], [9.15, 7.868, 11.064], [8.003, 7.577, 6.954], [0.567, 2.962, 7.518], [3.082, 6.84, 8.049], [1.534, 3.388, 10.416], [7.867, 2.301, 7.125], [8.279, 9.181, 9.151], [9.19, 0.723, 5.385], [6.716, 6.516, 8.902], [3.444, 5.372, 5.944], [4.472, 10.071, 8.577], [1.948, 3.514, 6.943], [6.152, 4.346, 11.136], [4.277, 0.116, 10.095], [2.856, 9.693, 6.174], [0.828, 0.936, 13.527], [4.257, 1.039, 12.606], [3.314, 5.705, 9.226], [6.482, 8.088, 10.885], [8.577, 1.095, 11.67], [8.104, 3.951, 9.145], [0.556, 2.949, 9.136], [3.469, 4.04, 6.894], [2.106, 10.438, 11.428], [7.447, 10.14, 6.921], [7.775, 10.202, 11.522], [4.717, 0.809, 14.167], [6.958, 8.286, 18.736], [10.314, 7.76, 12.149], [10.48, 9.251, 12.816], [3.98, 4.497, 8.399], [5.157, 0.792, 7.752], [9.728, 6.672, 13.21], [7.773, 2.238, 10.904], [3.4, 0.923, 11.204], [7.414, 4.981, 6.857], [7.913, 8.848, 10.672], [10.099, 0.73, 11.124], [7.273, 6.983, 20.339], [5.597, 5.754, 20.454], [7.381, 2.205, 20.397], [1.21, 3.767, 14.733], [9.748, 8.438, 18.66], [9.312, 2.73, 20.964], [4.775, 10.635, 17.791], [4.165, 8.229, 18.925], [4.322, 2.813, 18.565], [1.862, 6.114, 13.895], [2.217, 9.782, 24.623], [0.14, 5.566, 19.758], [2.215, 3.098, 23.097], [3.928, 1.645, 16.978], [5.715, 8.347, 23.103], [0.638, 9.761, 17.926], [3.965, 6.944, 22.617], [5.709, 3.08, 20.981], [9.217, 9.778, 24.627], [7.465, 9.466, 22.81], [2.215, 1.722, 24.57], [9.054, 7.865, 21.004], [1.977, 5.839, 16.339], [3.967, 0.433, 24.194], [0.176, 5.768, 15.262], [0.633, 2.015, 20.449], [2.216, 6.972, 24.572], [0.466, 9.465, 22.807], [0.468, 6.944, 22.616], [5.016, 1.98, 15.216], [0.465, 4.215, 22.804], [5.716, 3.099, 23.097], [7.467, 0.431, 24.196], [2.213, 4.53, 24.624], [7.464, 6.946, 22.616], [10.053, 1.929, 15.518], [3.964, 1.694, 22.613], [7.466, 5.682, 24.196], [0.468, 1.694, 22.611], [9.216, 3.098, 23.097], [8.204, 6.199, 18.658], [5.717, 4.527, 24.626], [5.721, 8.363, 20.95], [3.965, 5.682, 24.198], [7.467, 1.694, 22.612], [5.29, 5.355, 12.672], [0.466, 5.681, 24.195], [9.216, 6.969, 24.57], [8.34, 8.027, 17.266], [3.966, 4.216, 22.809], [2.343, 3.052, 20.853], [9.216, 8.348, 23.101], [2.18, 7.954, 20.994], [3.969, 9.468, 22.806], [9.216, 1.718, 24.566], [0.276, 2.937, 18.664], [2.217, 8.348, 23.1], [3.086, 6.986, 17.614], [0.467, 0.433, 24.193], [3.206, 5.678, 19.358], [4.005, 7.101, 20.567], [9.614, 7.161, 15.998], [5.715, 9.776, 24.631], [6.774, 6.659, 16.047], [9.216, 4.528, 24.624], [0.652, 0.244, 19.653], [4.086, 3.902, 20.088], [1.898, 1.078, 17.242], [0.342, 7.422, 20.2], [5.717, 1.716, 24.564], [7.466, 4.216, 22.807], [5.713, 6.967, 24.572], [9.36, 4.529, 18.642], [4.004, 4.056, 13.337], [8.176, 9.764, 14.236], [10.142, 4.493, 16.763], [9.283, 4.469, 14.088], [2.54, 8.672, 13.597], [3.456, 0.134, 14.984], [3.095, 4.685, 14.967], [2.893, 3.399, 16.488], [3.97, 6.82, 12.508], [5.019, 5.694, 14.994], [1.118, 9.512, 15.657], [6.867, 0.45, 19.85], [0.926, 2.832, 16.744], [1.58, 8.061, 18.375], [5.604, 9.624, 19.2], [6.855, 9.319, 15.988], [9.936, 10.507, 14.981], [9.376, 9.939, 16.804], [10.411, 2.832, 13.555], [6.036, 10.273, 14.111], [7.028, 9.786, 14.854], [5.634, 6.178, 16.096], [7.84, 3.309, 18.831]]}, "run_times": ["melt and quench of 2 cells with the learned potential PET-MAD, 64 runs (168 atoms): 2,251 to 5,944 s each on 4 vCPUs (AMD EPYC, Intel Xeon).", "r²SCAN relaxation, 119 runs (168 atoms): 182 to 920 s each on 16 vCPUs (AMD EPYC, Intel Xeon).", "HSE06 single point, 4 runs (168 atoms): 528 to 928 s each on 16 vCPUs (AMD EPYC, Intel Xeon)."]}